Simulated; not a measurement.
{"formula": "YHf2Ir3", "space_group": "P4/mmm", "property": "orbital make-up of the electronic states", "method": {"name": "r²SCAN, with Löwdin's projections of the states", "program": "our DFT code", "known_error": "In our tests on 61 crystals, our DFT code and VASP agreed within 0.05 eV on a centre and 1 point on a share nine times in ten, but another choice of orbitals often changes a share by 10 to 60% of itself, and typically moves a centre by 0.1 eV, or by 0.3 for an early metal's d and 0.7 for a metal's p."}, "notes": ["Our DFT code projects the states on free atoms' orbitals, made orthogonal by Löwdin's method, and our own script averages over energy, so counts and shares are approximate.", "A shell's centre is the mean energy of the middle 80% of its filled states, over all its element's atoms, and its marks are the means around their 10% and 90% points. Its count includes its share of the bonds, so a formally empty shell has one too.", "Energies are from the Fermi level, and states are counted down to −12 eV, or −17 for Y 4d and Hf 5d. A shell may have gaps between its marks, so its centre is a mean and needn't be a level. Weight in a distant band can pull a mark far out, and the centre too.", "Densities of states are of both spins, and are converged to about 5%, except beside narrow peaks and in dips. Those at the Fermi level are averaged over about 0.1 eV, so beside a steep edge they take in its tail.", "The rest of the states lies in shells that aren't named, such as most elements' outer s, or in no orbital, as between the atoms. Most metals' empty p shells aren't projected on, so their neighbours' counts and shares take in part of that weight.", "The d shell of Y is wide enough to take in part of the neighbours' states, so its weight in the filled states and at the Fermi level can be too high.", "These states are calculated without spin–orbit coupling, which would split Hf 5d and Ir 5d."], "structure": {"cell": {"a": 3.204, "c": 10.724}, "sites": [["Y", "1a", 0, 0, 0], ["Hf", "2g", 0, 0, 0.3396], ["Ir", "1d", 0.5, 0.5, 0.5], ["Ir", "2h", 0.5, 0.5, 0.1965]], "relaxed_in": "r²SCAN", "starting_structure": "a calculated one from the Alexandria database"}, "values": {"filled_shells": {"Y 4d": {"electrons_per_atom": 2.1, "centre_eV": -2.6, "lower_mark_eV": -5.0, "upper_mark_eV": -0.4}, "Hf 5d": {"electrons_per_atom": 2.9, "centre_eV": -3.8, "lower_mark_eV": -5.7, "upper_mark_eV": -1.2}, "Ir 5d": {"electrons_per_atom": 8.0, "centre_eV": -3.35, "lower_mark_eV": -5.1, "upper_mark_eV": -1.7}}, "states_at_the_fermi_level_per_eV_per_atom": 0.68, "mean_states_per_eV_per_atom_in_ranges_from_the_fermi_level": {"−1.5 to 0 eV": 0.38, "−0.3 to 0 eV": 0.52, "0 to 0.3 eV": 0.49, "0 to 1.5 eV": 0.8}, "shares_at_the_fermi_level_percent": {"Ir 5d": 39, "Hf 5d": 25, "Y 4d": 18, "the rest": 17}, "states_at_the_fermi_level_per_eV_per_atom_of_its_element": {"Y 4d": 0.74, "Hf 5d": 0.51, "Ir 5d": 0.54}}, "ground_state": {"method": "r²SCAN", "program": "our DFT code", "energy_above_hull_meV_per_atom": 16, "magnetic_order": "none"}, "notes_on_the_results": {"notes": ["Within 1.5 eV of the Fermi level the density of states, per eV and atom and averaged over about 0.1 eV, is highest (1.05) at +1.00 eV. Within 1.5 eV of the Fermi level it is lowest (0.30) at −1.20 eV."]}, "run_times": {"this_property": ["Our DFT code, r²SCAN single point with density of states (6 atoms, 484 k-points, 2,400-point k-mesh for the density of states): 37 s on 4 vCPUs (AMD EPYC)."]}}